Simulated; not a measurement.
{"material": "amorphous Zr₂Al₂O₇", "defect": "interstitial Cu", "method": "These results are calculated by density functional theory, in the hybrid HSE06 unless a key names another functional. The film is modelled by 6 periodic cells, with no surface, which were chosen from 8 for a low energy and a wide gap. First the learned potential PET-MAD-S 1.6 quenched them from the melt at about 60 K/ps, with springs to keep hot anions from pairing. r²SCAN then aged each by keeping whichever of over 100 local disturbances lowered it, and r²SCAN+rVV10 relaxed it to zero stress. Plain r²SCAN then relaxed its atoms once more. Each site is a random hollow of a cell. The film only relaxes about the defect, and isn't melted or annealed with it, so an impurity that was there during growth may be bonded otherwise. The search can move the defect by a bond or more, and to another place at each charge. Our plane-wave PAW DFT code relaxed each charge at fixed volume and spin, first in r²SCAN (500 eV) from distorted starts and from the neighbouring charges' structures, and then in HSE06 (450 eV) from the best of those, and at some sites also from the bond that two holes make in the cell with nothing added, at Γ. Spin–orbit coupling and zero-point motion are left out. Charged cells have Kumagai and Oba's correction, and vertical levels that of Gake et al., both in our own code, with the film's dielectric constants from perturbation theory in r²SCAN, at Γ in one to three of its cells. A carrier that is trapped away from the defect gets a point charge of its own, even in a neutral cell. Where such a neutral has one pair and no spin, the defect's point charge is shifted by the dipole of the ions' moves. With a distant carrier the correction is rough, and can be off by more than the error stated below.", "known_error": "In our tests, mostly on vacancies, H and main-group guests in oxides and nitrides, a site's thermodynamic level in HSE06 moved by 0.05 eV in VASP at the same structures (root mean square), by 0.2 in a cell four times as large, and by 0.2 with 60% more starts, which moved a mean of six sites by 0.1. Most hardly moved, and a few by 1 eV or more. Those starts moved HSE06's vertical levels by 0.4 eV, and formation energies in both HSE06 and r²SCAN by 0.2, apart from two sites in Si₃N₄. Where we compared them, HSE06's gaps of such cells lay from about 1.5 eV under measured ones (SiO₂ and AlN) to about 1 over (Nb₂O₅), so whether a level near an edge is in a real film's gap isn't settled.", "check_against_measurements": "In HSE06, eleven vertical levels in amorphous oxides were 0.9 eV from measured absorption, photoemission and detrapping energies (root mean square), which misses our bar of 0.6, though an absorption also has the attraction that these leave out. The error in a change was 1.2 eV, against 2.1 for predicting none. HSE06's thermodynamic levels in two silicate glasses failed against redox potentials in melts: under 80% of pairs were in order, and changes were worse than predicting none. A melt compensates each charge and these cells don't, and the errors follow the defect's charge, by about 1 eV for each unit.", "definitions": "A level is the Fermi level at which two relaxed charges are equal in energy, whatever barrier lies between them. A vertical level keeps the atoms of its first charge, and has no attraction between electron and hole. Each method's edges are its own highest filled and lowest empty levels of the same cell with nothing added. They can be tail states, and they and the film's own traps can lie on the miscoordinated atoms that a fast quench leaves. U is the level at which a charge gains an electron less that at which it loses one. It is given only at sites where every carrier is on or beside the defect, and the spin on the Cu changes in both steps with no bond between anions made or broken, so its mean needn't be the difference of the mean levels. A carrier counts as spread if under about half of it lies in a sphere of 15 atoms' volume. So small a cell can't hold a shallow, hydrogen-like state. A state with no unpaired electron is spin-restricted. Some vertical levels' final states were also tried with two unpaired electrons, of parallel or opposed spins, and the lowest that is on or beside the defect counts. Each method has its own state of each charge, which is the lowest that it found before any correction, except that one with a spread carrier has to be 0.7 eV lower to count, and one with a carrier trapped elsewhere 0.5 eV. Charges that weren't tried can be lower, as the film itself can trap further carriers. A bond is any contact within 0.45 Å of the covalent radii's sum that no third atom bridges at over 80°. But two cations, or two anions, that have two N or O neighbours in common count as bonded only if they share a filled orbital near the gap. Formation energies have the Fermi level at the method's own valence edge, and exchange atoms with fcc Cu. They leave out what the glass itself gained, where undoing the defect shows a gain. If the Cu held all the change, its formal valence would be the charge.", "charges_tried": ["+3", "+2", "+1", "0", "−1"], "sites": 6, "levels": [{"charges": "+3/+2", "above_valence_edge_in_hse06_ev": {"mean": 0.49, "standard_deviation": 0.38, "sites": 6}, "below_conduction_edge_in_hse06_ev": {"mean": 4.79, "standard_deviation": 0.43, "sites": 6}, "above_valence_edge_by_site_in_hse06_ev": [1.02, 0.5, 0.6, 0.07, 0.69, 0.04], "above_valence_edge_where_all_carriers_are_on_or_beside_the_defect_in_hse06_ev": {"mean": 0.38, "standard_deviation": 0.3, "sites": 5}, "above_valence_edge_in_r2scan_ev": {"mean": 0.15, "standard_deviation": 0.27, "sites": 6}, "notes_on_hse06": ["At 1 of the 6 sites a carrier lies mainly on the film's atoms beyond the defect's first neighbours at charge +3, in a trap that the film has anyway or that the defect made."]}, {"charges": "+2/+1", "above_valence_edge_in_hse06_ev": {"mean": 2.16, "standard_deviation": 0.45, "sites": 6}, "below_conduction_edge_in_hse06_ev": {"mean": 3.11, "standard_deviation": 0.6, "sites": 6}, "above_valence_edge_by_site_in_hse06_ev": [1.25, 2.41, 2.33, 2.41, 2.27, 2.29], "above_valence_edge_in_r2scan_ev": {"mean": 1.37, "standard_deviation": 0.46, "sites": 6}}, {"charges": "+1/0", "above_valence_edge_in_hse06_ev": {"mean": 4.56, "standard_deviation": 0.14, "sites": 6}, "below_conduction_edge_in_hse06_ev": {"mean": 0.71, "standard_deviation": 0.23, "sites": 6}, "above_valence_edge_by_site_in_hse06_ev": [4.65, 4.72, 4.42, 4.38, 4.68, 4.5], "above_valence_edge_where_all_carriers_are_on_or_beside_the_defect_in_hse06_ev": {"mean": 4.69, "standard_deviation": 0.03, "sites": 3}, "above_valence_edge_in_r2scan_ev": {"mean": 3.69, "standard_deviation": 0.13, "sites": 6}, "notes_on_hse06": ["At 3 of the 6 sites a carrier lies mainly on the film's atoms beyond the defect's first neighbours at charge 0, in a trap that the film has anyway or that the defect made."]}, {"charges": "0/−1", "above_valence_edge_in_hse06_ev": {"mean": 4.1, "standard_deviation": 0.71, "sites": 6}, "below_conduction_edge_in_hse06_ev": {"mean": 1.18, "standard_deviation": 0.64, "sites": 6}, "above_valence_edge_by_site_in_hse06_ev": [4.11, 3.9, 4.36, 4.54, 2.82, 4.84], "above_valence_edge_where_all_carriers_are_on_or_beside_the_defect_in_hse06_ev": {"mean": 3.61, "standard_deviation": 0.69, "sites": 3}, "above_valence_edge_in_r2scan_ev": {"mean": 3.24, "standard_deviation": 0.7, "sites": 6}, "notes_on_hse06": ["At 2 of the 6 sites a carrier lies mainly on the film's atoms beyond the defect's first neighbours at charge 0, in a trap that the film has anyway or that the defect made.", "At 1 of the 6 sites a carrier lies mainly on the film's atoms beyond the defect's first neighbours at charge 0 and −1, in a trap that the film has anyway or that the defect made."]}, {"charges": "+1/−1", "above_valence_edge_in_hse06_ev": {"mean": 4.33, "standard_deviation": 0.31, "sites": 6}, "below_conduction_edge_in_hse06_ev": {"mean": 0.94, "standard_deviation": 0.26, "sites": 6}, "above_valence_edge_by_site_in_hse06_ev": [4.38, 4.31, 4.39, 4.46, 3.75, 4.67], "above_valence_edge_where_all_carriers_are_on_or_beside_the_defect_in_hse06_ev": {"mean": 4.3, "standard_deviation": 0.34, "sites": 5}, "above_valence_edge_in_r2scan_ev": {"mean": 3.46, "standard_deviation": 0.32, "sites": 6}, "notes_on_hse06": ["At 1 of the 6 sites a carrier lies mainly on the film's atoms beyond the defect's first neighbours at charge −1, in a trap that the film has anyway or that the defect made."]}], "vertical_levels": [{"from_charge": "+3", "to_charge": "+2", "above_valence_edge_in_hse06_ev": {"mean": 1.66, "standard_deviation": 0.35, "sites": 5}, "below_conduction_edge_in_hse06_ev": {"mean": 3.56, "standard_deviation": 0.51, "sites": 5}, "above_valence_edge_by_site_in_hse06_ev": [null, 1.71, 1.98, 1.28, 2.02, 1.31], "notes_on_hse06": ["At 1 of the 6 sites there is no value, as a carrier lay away from the defect, the orbital nearest the gap wasn't the defect's, the changed state wasn't found on it, or a calculation failed. Any mean leaves such sites out."]}, {"from_charge": "+2", "to_charge": "+3", "above_valence_edge_in_hse06_ev": {"mean": -0.64, "standard_deviation": 0.15, "sites": 4}, "below_conduction_edge_in_hse06_ev": {"mean": 5.8, "standard_deviation": 0.26, "sites": 4}, "above_valence_edge_by_site_in_hse06_ev": [null, -0.55, -0.66, -0.84, -0.49, null], "notes_on_hse06": ["At 2 of the 6 sites there is no value, as a carrier lay away from the defect, the orbital nearest the gap wasn't the defect's, the changed state wasn't found on it, or a calculation failed. Any mean leaves such sites out.", "At 4 of the 6 sites it lies within the valence band."]}, {"from_charge": "+2", "to_charge": "+1", "above_valence_edge_in_hse06_ev": {"mean": 3.75, "standard_deviation": 0.41, "sites": 6}, "below_conduction_edge_in_hse06_ev": {"mean": 1.52, "standard_deviation": 0.59, "sites": 6}, "above_valence_edge_by_site_in_hse06_ev": [2.96, 3.71, 3.96, 4.06, 3.94, 3.89]}, {"from_charge": "+1", "to_charge": "+2", "above_valence_edge_in_hse06_ev": {"mean": 0.57, "standard_deviation": 0.4, "sites": 6}, "below_conduction_edge_in_hse06_ev": {"mean": 4.7, "standard_deviation": 0.53, "sites": 6}, "above_valence_edge_by_site_in_hse06_ev": [-0.13, 0.97, 0.38, 0.81, 0.79, 0.61], "notes_on_hse06": ["At 1 of the 6 sites it lies within the valence band."]}, {"from_charge": "0", "to_charge": "+1", "above_valence_edge_in_hse06_ev": {"mean": 2.53, "standard_deviation": 0.85, "sites": 3}, "below_conduction_edge_in_hse06_ev": {"mean": 2.79, "standard_deviation": 0.54, "sites": 3}, "above_valence_edge_by_site_in_hse06_ev": [3.16, 2.86, null, null, 1.57, null], "notes_on_hse06": ["At 3 of the 6 sites there is no value, as a carrier lay away from the defect, the orbital nearest the gap wasn't the defect's, the changed state wasn't found on it, or a calculation failed. Any mean leaves such sites out."]}, {"from_charge": "0", "to_charge": "−1", "above_valence_edge_in_hse06_ev": {"mean": 4.84, "standard_deviation": 0.68, "sites": 3}, "below_conduction_edge_in_hse06_ev": {"mean": 0.48, "standard_deviation": 0.38, "sites": 3}, "above_valence_edge_by_site_in_hse06_ev": [5.39, 5.06, null, null, 4.08, null], "notes_on_hse06": ["At 3 of the 6 sites there is no value, as a carrier lay away from the defect, the orbital nearest the gap wasn't the defect's, the changed state wasn't found on it, or a calculation failed. Any mean leaves such sites out."]}, {"from_charge": "−1", "to_charge": "0", "above_valence_edge_in_hse06_ev": {"mean": 2.61, "standard_deviation": 0.68, "sites": 5}, "below_conduction_edge_in_hse06_ev": {"mean": 2.68, "standard_deviation": 0.5, "sites": 5}, "above_valence_edge_by_site_in_hse06_ev": [2.9, 2.68, 2.42, null, 1.6, 3.46], "notes_on_hse06": ["At 1 of the 6 sites there is no value, as a carrier lay away from the defect, the orbital nearest the gap wasn't the defect's, the changed state wasn't found on it, or a calculation failed. Any mean leaves such sites out."]}], "u_by_charge_in_hse06_ev": {"+2": {"mean": 1.96, "standard_deviation": 0.32, "sites": 5}, "+1": {"mean": 2.71, "standard_deviation": 0.6, "sites": 3}, "0": {"mean": -1.08, "standard_deviation": 0.7, "sites": 3}}, "states_in_hse06": [{"charge": "+3", "sites_by_where_its_carriers_lie": {"on or beside the defect": 5, "some trapped elsewhere in the film": 1}, "sites_where_it_is_the_lowest_of_the_charges_tried_somewhere_in_the_gap": 6, "sites_by_unpaired_electrons": {"0": 5, "2": 1}, "sites_by_element_with_most_spin": {"Cu": 1}, "sites_with_a_new_bond_between_anions": {"O–O": 1}, "the_guests_spin_and_bonds_are_of": "the 5 of these sites with no carrier elsewhere", "spin_on_the_added_Cu_where_the_state_has_unpaired_electrons": {"mean": 1.04, "sites": 1}, "bonds_of_the_added_Cu": {"O": {"mean_number": 4.6, "mean_length_angstrom": 1.89}}, "formation_energy_in_r2scan_ev": {"mean": -2.05, "standard_deviation": 0.65, "sites": 6}}, {"charge": "+2", "sites_by_where_its_carriers_lie": {"on or beside the defect": 6}, "sites_where_it_is_the_lowest_of_the_charges_tried_somewhere_in_the_gap": 6, "sites_by_unpaired_electrons": {"1": 6}, "sites_by_element_with_most_spin": {"Cu": 6}, "spin_on_the_added_Cu_where_the_state_has_unpaired_electrons": {"mean": 0.7, "standard_deviation": 0.03, "sites": 6}, "bonds_of_the_added_Cu": {"O": {"mean_number": 4.3, "mean_length_angstrom": 1.98}}, "formation_energy_in_r2scan_ev": {"mean": -1.9, "standard_deviation": 0.7, "sites": 6}}, {"charge": "+1", "sites_by_where_its_carriers_lie": {"on or beside the defect": 6}, "sites_where_it_is_the_lowest_of_the_charges_tried_somewhere_in_the_gap": 6, "sites_by_unpaired_electrons": {"0": 6}, "bonds_of_the_added_Cu": {"O": {"mean_number": 3.3, "mean_length_angstrom": 2.03}, "Zr": {"mean_number": 0.2, "mean_length_angstrom": 2.58}}, "formation_energy_in_r2scan_ev": {"mean": -0.53, "standard_deviation": 0.53, "sites": 6}}, {"charge": "0", "sites_by_where_its_carriers_lie": {"on or beside the defect": 3, "some trapped elsewhere in the film": 3}, "sites_where_it_is_the_lowest_of_the_charges_tried_somewhere_in_the_gap": 2, "sites_by_unpaired_electrons": {"1": 6}, "sites_by_element_with_most_spin": {"Cu": 3, "Zr": 3}, "the_guests_spin_and_bonds_are_of": "the 3 of these sites with no carrier elsewhere", "spin_on_the_added_Cu_where_the_state_has_unpaired_electrons": {"mean": 0.3, "standard_deviation": 0.04, "sites": 3}, "bonds_of_the_added_Cu": {"O": {"mean_number": 3.0, "mean_length_angstrom": 2.06}, "Zr": {"mean_number": 1.0, "mean_length_angstrom": 2.69}, "Al": {"mean_number": 0.3, "mean_length_angstrom": 2.54}}, "formation_energy_in_r2scan_ev": {"mean": 3.16, "standard_deviation": 0.65, "sites": 6}}, {"charge": "−1", "sites_by_where_its_carriers_lie": {"on or beside the defect": 5, "some trapped elsewhere in the film": 1}, "sites_where_it_is_the_lowest_of_the_charges_tried_somewhere_in_the_gap": 6, "sites_by_unpaired_electrons": {"0": 6}, "the_guests_spin_and_bonds_are_of": "the 5 of these sites with no carrier elsewhere", "bonds_of_the_added_Cu": {"O": {"mean_number": 2.6, "mean_length_angstrom": 2.17}, "Zr": {"mean_number": 1.6, "mean_length_angstrom": 2.7}, "Al": {"mean_number": 0.8, "mean_length_angstrom": 2.54}}, "formation_energy_in_r2scan_ev": {"mean": 6.39, "standard_deviation": 0.41, "sites": 6}}], "film": {"cells": 6, "atoms_in_a_cell": {"Al": 20, "O": 70, "Zr": 20}, "atoms_of_all_its_cells_by_number_of_bonds_in_r2scan": {"Al": {"4": 47, "5": 56, "6": 17}, "O": {"2": 7, "3": 295, "4": 111, "5": 7}, "Zr": {"5": 6, "6": 38, "7": 58, "8": 18}}, "density_in_r2scan_rvv10_g_per_cm3": 4.6, "static_dielectric_constant_in_r2scan": 15.85, "electronic_dielectric_constant_in_r2scan": 3.96, "gap_in_hse06_ev": 5.27, "gap_in_r2scan_ev": 4.08, "cells_found_to_trap_one_hole_stably_with_nothing_added_in_hse06": "6 of 6", "level_of_that_hole_above_valence_edge_in_hse06_ev": {"mean": 0.92, "standard_deviation": 0.11, "sites": 6}, "cells_found_to_trap_one_electron_stably_with_nothing_added_in_hse06": "6 of 6", "level_of_that_electron_above_valence_edge_in_hse06_ev": {"mean": 4.69, "standard_deviation": 0.18, "sites": 6}}, "run_times": ["a batch of r²SCAN relaxations in our DFT code, 199 runs (110 to 111 atoms): 10 to 551 s each on 16 vCPUs (AMD EPYC, Intel Xeon).", "a batch of HSE06 relaxations in our DFT code, 61 runs (110 to 111 atoms): 33 to 524 s each on 16 vCPUs (AMD EPYC, Intel Xeon).", "a batch of HSE06 single points in our DFT code, 6 runs (111 atoms): 206 to 388 s each on 16 vCPUs (AMD EPYC).", "a further HSE06 relaxation in our DFT code (111 atoms): 112 s on 16 vCPUs (Intel Xeon).", "a further r²SCAN relaxation in our DFT code (111 atoms): 18 s on 16 vCPUs (Intel Xeon).", "a further HSE06 single point in our DFT code, 5 runs (111 atoms): 137 to 319 s each on 8 vCPUs (Intel Xeon).", "a further HSE06 single point in our DFT code, with no result, 2 runs (111 atoms): 3 to 6 s each on 8 vCPUs (Intel Xeon).", "a further HSE06 single point in our DFT code (111 atoms): 213 s on 16 vCPUs (Intel Xeon)."]}